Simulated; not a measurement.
{"title": "Diffusion of Zr through MoP, by Mo vacancies", "series": ["Guests in MoP, on the Mo site", "Zr in conducting borides, oxides and phosphides, on a metal's site"], "method": "Plane-wave PAW DFT in our DFT code, in a neutral periodic cell of the ideal crystal, of fixed size, at 0 K, with no zero-point energy or spin–orbit coupling. The learned potential PET-OMat-S 1.0 proposed starting structures, and gives none of the values. r²SCAN relaxed them with quicker settings: a 2×2×2 k-mesh, a smearing of 0.2 eV, coarser grids, larger cores for a host's late metals, and plane waves that fade out around 390 eV. r²SCAN's energies are single points at those structures, on a 5×5×5 mesh (interpolated from a coarser one) with that cutoff at 450 eV and a search for lower electronic and magnetic states, and are extrapolated from a smearing of 0.1 eV to none. PBEsol, RPBE and optB86b-vdW gave single points on the coarse mesh, with spin only where r²SCAN has moments and with those structures stretched to each one's own lattice, and take r²SCAN's correction for the mesh.", "search": "The potential found 9 forms and tried 57 paths between them. r²SCAN then made 10 relaxations, screened the saddles that could matter by single points, and made 6 climbing-image elastic bands, from bent starts. No saddle's vibrations were calculated. The search allows one vacancy, within 5.8 Å of the guest, and at most one host atom on a wrong site, so it leaves out clusters of vacancies. This is diffusion through the perfect lattice, while in a real film grain boundaries are often much faster.", "definitions": "The migration barrier is the highest saddle of the lowest path found on which the guest can travel without end, over the defect's lowest form. The pair has to travel as a whole, so the vacancy must also get round the guest, or leave it and come back. A binding energy is positive where the two attract. The activation energies are the highest saddle over the lone guest on its site, with and without the cost of making the vacancy, and hold at low temperature while few guests are paired. But where a vacancy costs less than the binding energy, most guests on these sites are paired in equilibrium, so the one with equilibrium vacancies counts from the pair, and equals the migration barrier. Clusters aren't allowed for. A guest that prefers another sort of site has to pay that difference too. A removed host atom goes to a reservoir at either of two limits. Each is where the host meets that pure element (body-centred cubic Mo; black P) or, if that comes first, where the other element's vacancies cost nothing. Each method has its own limits, which are named as in r²SCAN. These are outer bounds, which ignore antisites, the host's other compounds and any that the guest would form. A relaxation volume is by how much the defect would swell the crystal at a fixed shape (which the bulk modulus also assumes), and directions are on the conventional cell's three axes.", "known_errors": "Against measurements, the main method's activation energies with equilibrium vacancies, taken at a pure element's chemical potential or midway between the two and not at these records' narrower limits, were 51% off on average (2.25 eV, and at worst 101% too high, for Mo in MoSi₂) for 10 cases in TiC, ZrC, NbC, NiAl, MoSi₂, TiSi₂, CoSi₂ and TiN, and 9 were too high. That misses our mark for the values. The other functionals erred alike. The cell's size and the search's limits explain a part. The rest, which wasn't tested, is probably that real samples are off stoichiometry, and diffuse by clusters of defects or along boundaries. So diffusion in a real film may be many decades faster. The barrier wasn't checked apart from the other terms. In tests, a final mesh 1.6 times as dense moved 9 barriers by 0.01 eV on average (0.4% of their size, and 0.03 eV at most), and 21 vacancies' formation energies by 0.03 eV on average (1.4% of their size, and 0.13 eV at most). Cells of twice the size moved 14 barriers by 0.09 eV on average (3.0% of their size, and 0.39 eV at most), and 12 vacancies' formation energies by 0.07 eV on average (2.3% of their size, and 0.29 eV at most). VASP in our DFT code's place moved 7 barriers by 0.01 eV on average (0.3% of their size, and 0.02 eV at most), and 4 vacancies' formation energies by 0.01 eV on average (0.3% of their size, and 0.02 eV at most). The search can miss a lower path or form. Of 53 routes that a test searched again, twice as hard and with other potentials, 4 ended with a saddle or a resting form over 0.1 eV lower, and 2 with one that much higher, by up to 23% of the barrier. Binding energies are less sure in proportion. The denser mesh moved 7 of them by 0.03 eV on average (9% of their size, and 0.06 eV at most), and the larger cells moved 10 by 0.04 eV (10%, and 0.14 eV at most).", "doubts": ["Some of these results are doubtful; see the notes after them."], "host": {"name": "MoP", "structure": "WC type", "space_group": "P-6m2 (187)", "r²SCAN lattice constants, Å": [3.236, 3.236, 3.181], "r²SCAN bulk modulus, GPa": 233, "supercell": "128 sites, at least 12.73 Å from their images", "formation energy, eV per atom": {"r²SCAN": -0.71, "PBEsol": -0.76, "RPBE": -0.63, "optB86b-vdW": -0.69}, "r²SCAN mean Bader charges, e": {"Mo": 0.81, "P": -0.81}, "r²SCAN chemical potentials, in eV from the pure elements'": {"Mo-rich": {"Mo": 0.0, "P": -1.41}, "P-rich": {"Mo": -1.41, "P": 0.0}}}, "values": {"migration barrier, eV": {"r²SCAN": 4.03, "PBEsol": 4.16, "RPBE": 3.85, "optB86b-vdW": 3.99}, "vacancy's formation energy, eV": {"against pure Mo": {"r²SCAN": 2.31, "PBEsol": 2.41, "RPBE": 2.08, "optB86b-vdW": 2.24}, "Mo-rich": {"r²SCAN": 2.31, "PBEsol": 2.41, "RPBE": 2.08, "optB86b-vdW": 2.24}, "P-rich": {"r²SCAN": 0.9, "PBEsol": 0.88, "RPBE": 0.82, "optB86b-vdW": 0.87}}, "activation energy with equilibrium vacancies, eV": {"Mo-rich": {"r²SCAN": 6.28, "PBEsol": 6.52, "RPBE": 5.88, "optB86b-vdW": 6.18}, "P-rich": {"r²SCAN": 4.87, "PBEsol": 5.0, "RPBE": 4.63, "optB86b-vdW": 4.81}}, "binding energy of the lowest pair, eV": {"r²SCAN": 0.06, "PBEsol": 0.04, "RPBE": 0.04, "optB86b-vdW": 0.04}, "activation energy at a fixed concentration of vacancies, eV": {"r²SCAN": 3.97, "PBEsol": 4.11, "RPBE": 3.81, "optB86b-vdW": 3.94}, "r²SCAN binding energy of a pair 5.6 Å apart, eV": 0.04, "the path's highest hop that moves the guest": {"in which": "the guest moves 3.14 Å", "its top over the lowest pair, eV": {"r²SCAN": 2.95, "PBEsol": 3.17, "RPBE": 2.87, "optB86b-vdW": 3.05}}, "directions": "That barrier is for travel within the (0 0 1) plane or any equivalent. A vacancy that goes further than 5.8 Å from the guest wasn't tried, and might open more directions at that barrier.", "migration barrier in all three dimensions (an upper bound), eV": {"r²SCAN": 5.37, "PBEsol": 5.66, "RPBE": 5.08, "optB86b-vdW": 5.41}, "agreement": "r²SCAN, PBEsol, RPBE and optB86b-vdW put the migration barrier from 3.85 to 4.16 eV, a spread of 8% of r²SCAN's value."}, "rates": {"about": "Each is log₁₀ of a rate in s⁻¹, as ν exp(−E/kT) with that functional's energy. ν is 4.3 THz, the frequency in a sine-shaped well of the limiting hop's r²SCAN height, length and mass. That leaves out the entropy and the number of equivalent hops, which can add two or more decades, and an error of 0.1 eV is 0.75 decades at 400 °C.", "one pair's passages over the highest saddle": {"100 °C": {"r²SCAN": -41.8, "PBEsol": -43.5, "RPBE": -39.4, "optB86b-vdW": -41.2}, "400 °C": {"r²SCAN": -17.6, "PBEsol": -18.5, "RPBE": -16.2, "optB86b-vdW": -17.2}, "800 °C": {"r²SCAN": -6.3, "PBEsol": -6.9, "RPBE": -5.4, "optB86b-vdW": -6.1}}}, "the lowest form, in r²SCAN": {"form": "The guest is on a site of Mo, 0.05 Å from its centre. Empty site: Mo (3.2 Å from the guest).", "guest's nearest atoms' distances, Å": {"P": [2.53, 2.53, 2.54, 2.54, 2.55, 2.55], "Mo": [3.2, 3.21, 3.24, 3.26, 3.27, 3.28, 3.29]}, "guest's Bader charge, e": 1.61, "guest's Bader volume, Å³": 12.5, "guest's moment, μB": 0.0, "relaxation volume, Å³": 5.1, "atoms around the guest (x y z from it, Å)": "P -0.02 1.94 -1.64; P -0.02 1.94 1.64; P -1.70 -0.95 -1.64; P -1.70 -0.95 1.64; P 1.65 -0.97 -1.69; P 1.65 -0.97 1.69; Mo -0.04 0.00 -3.20; Mo -0.04 0.00 3.20; Mo 1.58 -2.83 0.00; Mo -1.67 -2.80 0.00; Mo 1.58 2.87 0.00; Mo -1.66 2.83 0.00; Mo -3.29 0.01 0.00"}, "the highest saddle, in r²SCAN": {"on a hop in which": "an atom of Mo moves 3.29 Å", "that atom's nearest atoms' distances, Å": {"P": [2.29, 2.34, 2.47, 2.56, 2.83, 2.93], "Mo": [2.6]}, "guest's nearest atoms' distances, Å": {"P": [2.52, 2.53, 2.53, 2.53, 2.56, 2.56], "Mo": [3.2, 3.23, 3.24, 3.24, 3.26, 3.27]}, "guest's Bader charge, e": 1.6, "guest's Bader volume, Å³": 12.6, "guest's moment, μB": 0.03, "relaxation volume, Å³": 11.8, "atoms around the guest (x y z from it, Å)": "P -1.66 -0.96 -1.64; P -1.67 -0.96 1.64; P 0.02 1.94 -1.63; P 0.01 1.94 1.62; P 1.51 -0.95 1.84; P 1.58 -0.94 -1.79; Mo 2.95 -1.25 0.08; Mo -0.03 0.04 -3.23; Mo -0.07 0.05 3.24; Mo -3.24 0.01 0.00; Mo -1.61 2.84 0.00; Mo -1.65 -2.82 0.00; Mo 1.63 2.86 0.00"}, "path": {"about": "Energies here are r²SCAN's with the quicker settings, over form A, which is the lowest with the final ones. These hops can be repeated without end, and each round advances the guest by 2.8 Å along [1 -1 0] on average.", "forms": {"A": {"energy, eV": 0.0, "form": "The guest is on a site of Mo, 0.05 Å from its centre. Empty site: Mo (3.2 Å from the guest)."}, "B": {"energy, eV": 3.73, "form": "The guest is on a site of Mo, 0.06 Å from its centre. Empty or shared sites: Mo (3.2 Å from the guest), Mo (5.6 Å from the guest). An atom of Mo (4.4 Å from the guest) lies off the sites, 2.27 Å from an atom of P."}, "C": {"energy, eV": 0.1, "form": "The guest is on a site of Mo, 0.01 Å from its centre. Empty site: Mo (5.6 Å from the guest)."}}, "hops": [{"from": "A", "to": "B", "in which": "an atom of Mo moves 1.7 Å", "top, eV": 3.96}, {"from": "B", "to": "C", "in which": "an atom of Mo moves 1.61 Å", "top, eV": 3.83}, {"from": "C", "to": "B", "in which": "an atom of Mo moves 1.61 Å", "top, eV": 3.83}, {"from": "B", "to": "A", "in which": "an atom of Mo moves 1.7 Å", "top, eV": 3.96}, {"from": "A", "to": "A", "in which": "an atom of Mo moves 3.29 Å", "top, eV": 4.0}, {"from": "A", "to": "A", "in which": "the guest moves 3.14 Å", "top, eV": 2.9}]}, "notes_on_the_results": {"doubts": ["The final run for the highest saddle fell 0.07 eV into another electronic or magnetic state, and the atoms weren't relaxed again.", "The final run for another saddle fell 0.08 eV into another electronic or magnetic state, and the atoms weren't relaxed again."]}, "run_times": ["r²SCAN relaxation of the perfect supercell, in our DFT code (128 atoms): 72 s on 16 vCPUs (AMD EPYC).", "r²SCAN single points at the full cutoff, on the fine mesh with a search for lower electronic states, and on the coarse mesh, in our DFT code (128 atoms): 1,116 s on 16 vCPUs (Intel Xeon).", "single points in PBEsol, RPBE, optB86b-vdW, in our DFT code, 2 runs (127 to 128 atoms): 131 to 164 s each on 8 vCPUs (AMD EPYC).", "relaxations of a reference crystal or molecule in each functional, in our DFT code, 8 runs (1 to 8 atoms): 5 to 62 s each on 8 vCPUs (AMD EPYC).", "a search for forms and paths with the learned potential PET-OMat-S 1.0, which only proposes structures (127 atoms): 432 s on 8 vCPUs (AMD EPYC).", "a stretch of the search for the lowest path, which is many r²SCAN relaxations and elastic bands, in our DFT code (127 atoms): 157 s on one H100.", "r²SCAN single points at the full cutoff, on the fine mesh with a search for lower electronic states, and on the coarse mesh, in our DFT code, 9 runs (127 to 128 atoms): 35 to 64 s each on one H100.", "single points in PBEsol, RPBE, optB86b-vdW, in our DFT code, 2 runs (127 to 128 atoms): 10 to 152 s each on one H100.", "a search for single sites' forms with the learned potential PET-OMat-S 1.0, which only proposes structures, 2 runs (127 to 128 atoms): 46 to 412 s each on 4 vCPUs (AMD EPYC, Intel Xeon).", "r²SCAN relaxations of one site, in our DFT code, 2 runs (127 to 128 atoms): 73 to 106 s each on 8 vCPUs (AMD EPYC, AMD EPYC 9755).", "r²SCAN single points at the full cutoff, on the fine mesh with a search for lower electronic states, and on the coarse mesh, in our DFT code (127 atoms): 407 s on 32 vCPUs (AMD EPYC)."]}